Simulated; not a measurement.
{"step": "Al(CH3CH(CH2)CH3)2* + NiCl2* → Al(CH3CH(CH2)CH3)2Cl* + NiCl*", "abbreviations": {"CH3CH(CH2)CH3": "isobutyl, C4H9"}, "face": "Ni₂Al₃(10-11)", "about": "Part of a network of reactions for the thermal atomic layer deposition of Ni2Al3 on itself. The slab was cut from the crystal at rev-vdW-DF2's lattice (a = 4.023, c = 4.895 Å), and is 8.5 Å thick, with its lowest 56% of atoms held and Al outermost. In rev-vdW-DF2 it had the lowest surface energy of 27 endings of 9 low-index faces that aren't polar, each in its smallest cell, at chemical potentials midway between those of the film's equilibria with its two neighbouring solids. In rev-vdW-DF2's tests of this slab with Cl, CO and an adatom, a finer k-mesh than the energies' moved an energy of adsorption by up to 0.01 eV (0.9%), a wider cell (where the site was the same) by 0.01 eV (0.9%), and more held layers by 0.04 eV (2.9%), where the percentages are of those energies' mean size.", "method": "Plane-wave PAW DFT in our DFT code. rev-vdW-DF2 made the structures and vibrations, from starts that learned potentials proposed, and r²SCAN+rVV10, optB88-vdW and RPBE are single points on those structures. optB88-vdW is close kin to rev-vdW-DF2, so their agreement shows little, and RPBE has no dispersion, so it binds large fragments too weakly. A star marks what is adsorbed. Each fragment is alone in its cell on a clean face, where a film that grows is crowded and rough. Energies are electronic, with no zero-point energy unless they say so. The slab is Al96Ni48, with its lowest 80 atoms held, in a cell of 1.93 nm² by 30 Å, with a dipole correction. Its k-mesh is 2×2 shifted for structures and 3×3 for energies, which are extrapolated from a Gaussian smearing of 0.2 eV. Each energy had a search for lower electronic states. rev-vdW-DF2's also tested for a magnet, and the other methods have spin only where it found one. Wavenumbers are with the slab held still, so by the reduced mass the stretch of a bond to one of its atoms is too low, by up to about half where that atom is much the lighter. Reactants and products are each at their lowest found, and apart, from runs that aren't among those timed here. For a metal complex that any cycle doses, a whole silane, H2, O2, O3 and N2O, that is only among the forms in which it lands from the gas. Atoms count as bonded within 1.22 times the sum of their covalent radii plus 0.1 Å, and hollows of different stacking aren't told apart.", "search": "The learned potential PET-MAD began 18 scans and 40 guesses with the bonds half made, and refined the lowest, which it also tried at 24 other places. Another learned potential climbed from 32 copies of the lowest tops. DFT tried 4 of the lowest paths, and a lower one may exist. Moves between sites and conformers are taken to be faster than the step. One calculator jumped between all these structures, which is the likely cause of any warning on its trajectory's energy.", "known_errors": ["Against 15 barriers of small molecules on Ru, Rh, Ir and NiAl, derived from measurements (three are those of functionals that match molecular beams, one of them RPBE), the mean absolute error was 0.41 eV (46% of the mean size) in rev-vdW-DF2, 0.50 (55%) in r²SCAN+rVV10, 0.35 (39%) in optB88-vdW and 0.16 (18%) in RPBE. On average rev-vdW-DF2 put the 7 from the gas 0.56 eV (77%) too low, the 5 splittings on the surface 0.29 eV (31%) too low and the 3 recombinations 0.28 eV (22%) too high. In rev-vdW-DF2, 29 differences between them of over 0.2 eV (0.87 on average) were 58% off, and 86% had the right sign. So rev-vdW-DF2 missed our pass mark (0.2 eV and 25%, with differences under 50% off and 85% right in sign). RPBE met it. Trends between faces are barely tested. No measured case had a halogen, a precursor or a large ligand, or was on Mo or a silicide.", "In all 26 whole reactions that were checked against tabulated enthalpies (of metal halides, carbonyls and RuO₄), all four methods put the way from the gaseous precursor to the film too far uphill, by a mean 1.6 to 1.9 eV a molecule (47% to 57% of the mean size). Their spread doesn't show this error, and how it's shared among the steps is unknown.", "A random 162 steps were searched again on PET-MAD alone, about three times as hard and from another seed. In rev-vdW-DF2 its top was over 0.1 eV lower (about 14% of a typical barrier) in 24, and that much higher in 11. Only 10 of the lower ones were converged saddles that lead to the products, and those were at most 0.5 eV lower.", "As a test of the program alone, VASP made r²SCAN+rVV10 single points on the same structures for 1099 steps of smaller fragments without spin. Its barriers differed from our DFT code's by a mean 0.004 eV (0.6% of their mean size), and by at most 0.03."], "outcome": "The top is a saddle that was converged on DFT's forces, with a negative curvature along its mode. DFT relaxations from its two sides gave the structures before and after it. Those could stop at 0.05 eV/Å, so either may be a shelf and no true minimum.", "top_above_the_reactants_eV": {"r²SCAN+rVV10": 1.12, "optB88-vdW": 0.84, "RPBE": 0.75}, "reaction_energy_eV": {"rev-vdW-DF2": -0.07, "r²SCAN+rVV10": 0.11, "optB88-vdW": -0.16, "RPBE": 0.05, "range": "0.27 eV, of values near zero (0.27 eV without RPBE)", "signs": "differ"}, "rates": {"about": "By transition-state theory, at kT/h over the highest in free energy of the top and the two sides, with no tunnelling, diffusion or count of equivalent paths. Where two fragments meet, a constant is per site, and is to be multiplied by both coverages. The adsorbate's atoms vibrate harmonically on a rigid slab, with imaginary modes and those under 50 cm⁻¹ raised to that, which understates the entropy of what is loosely bound.", "°C": [200, 300, 400], "forward": {"rev-vdW-DF2_zero_point_change_to_the_top_eV": 0.02, "rev-vdW-DF2_prefactor_over_the_top_at_300_°C_per_s": "7.7e+12", "log10_rate_constant_per_s": {"rev-vdW-DF2": [2.7, 4.5, 5.8], "r²SCAN+rVV10": [0.7, 2.8, 4.3], "optB88-vdW": [3.7, 5.3, 6.5], "RPBE": [4.6, 6.1, 7.1], "range": [3.9, 3.3, 2.8], "range_without_RPBE": [3.0, 2.5, 2.2]}}, "backward": {"rev-vdW-DF2_zero_point_change_to_the_top_eV": 0.04, "rev-vdW-DF2_prefactor_over_the_top_at_300_°C_per_s": "1.3e+13", "log10_rate_constant_per_s": {"rev-vdW-DF2": [2.1, 4.0, 5.4], "r²SCAN+rVV10": [1.9, 3.9, 5.3], "optB88-vdW": [2.1, 4.0, 5.4], "RPBE": [5.2, 6.6, 7.6], "range": [3.3, 2.7, 2.3], "range_without_RPBE": [0.2, 0.1, 0.1]}}}, "in_rev-vdW-DF2": {"apart": {"Al(CH3CH(CH2)CH3)2*": "Al to 4 Al; C to 1 Al", "NiCl2*": "Ni to 4 Al; Cl to 1 Al (×2)", "Al(CH3CH(CH2)CH3)2Cl*": "Al to 1 Al; Cl to 1 Al", "NiCl*": "Ni to 4 Al; Cl to 1 Al"}, "along_the_path": {"before": {"eV_against_the_top_on_the_structures_mesh": -0.45, "parting_Ni28–Cl30_Å": 2.32, "forming_Al1–Cl30_Å": 4.77, "bonded": "Al to 4 Al; Ni to 4 Al; Cl to 1 Al (×2)"}, "top": {"eV_against_the_top_on_the_structures_mesh": 0.0, "parting_Ni28–Cl30_Å": 2.57, "forming_Al1–Cl30_Å": 3.3, "bonded": "Al to 1 Al; Ni to 4 Al; Cl to 1 Al (×2)"}, "after": {"eV_against_the_top_on_the_structures_mesh": -0.64, "parting_Ni28–Cl30_Å": 4.4, "forming_Al1–Cl30_Å": 2.41, "bonded": "Al to 1 Al; Ni to 4 Al; Cl to 1 Al (×2)"}}, "at_the_top": {"bonds_to_the_slab_Å": {"Al1–Al(s)": [2.65], "Ni28–Al(s)": [2.36, 2.37, 2.37, 2.37], "Cl29–Al(s)": [2.33], "Cl30–Al(s)": [2.31]}, "own_bonds_Å": {"Al1–C2": 2.0, "C2–C5": 1.54, "C5–C7": 1.53, "C5–C11": 1.53, "Al1–C15": 2.01, "C15–C18": 1.54, "C18–C20": 1.53, "C18–C24": 1.53, "Ni28–Cl29": 2.33, "Ni28–Cl30": 2.57}, "bader_charge_e": "not given, as its basins were doubtful", "work_function_eV": {"clean": 3.88, "with_it": 4.13}, "largest_move_of_a_slab_atom_Å": 0.38, "wavenumbers_cm-1": "62i 23 24 33 43 54 61 63 74 77 83 102 108 116 137 159 163 175 195 228 233 247 252 264 273 282 328 340 365 379 406 471 523 581 624 646 792 805 899 900 927 939 939 950 991 997 1006 1037 1145 1147 1153 1163 1184 1191 1290 1293 1304 1315 1342 1344 1347 1362 1371 1387 1425 1429 1433 1437 1445 1447 1451 1453 2811 2858 2864 2878 2892 2905 2915 2922 2926 2933 2960 2978 2982 2986 2992 2995 2999 3008", "structure_Å": "Al1 0.00 0.00 2.68; C2 1.20 0.05 4.27; H3 0.61 -0.38 5.10; H4 1.97 -0.72 4.03; C5 1.91 1.33 4.76; H6 2.53 1.06 5.63; C7 0.90 2.38 5.22; H8 0.24 1.98 6.01; H9 1.41 3.27 5.62; H10 0.26 2.70 4.38; C11 2.84 1.92 3.70; H12 3.41 2.77 4.09; H13 3.55 1.16 3.32; H14 2.26 2.28 2.83; C15 -1.75 -0.95 2.96; H16 -1.59 -1.97 2.55; H17 -2.57 -0.53 2.34; C18 -2.28 -1.10 4.40; H19 -1.47 -1.53 5.02; C20 -3.47 -2.08 4.43; H21 -3.84 -2.23 5.46; H22 -4.30 -1.69 3.82; H23 -3.18 -3.06 4.02; C24 -2.69 0.24 5.01; H25 -1.84 0.95 5.04; H26 -3.49 0.71 4.42; H27 -3.06 0.11 6.04; Ni28 -4.08 3.71 1.44; Cl29 -5.77 4.86 2.56; Cl30 -1.99 2.62 2.46; Al(s) 0.89 0.38 0.21; Al(s) -5.09 2.19 -0.06; Al(s) -3.08 5.22 -0.09; Al(s) -5.79 4.83 0.23; Al(s) -2.41 2.60 0.19"}}, "notes": ["Whatever has over nine atoms other than H is in a wider cell than the rest. Each energy is taken against its own cell's clean slab."], "run_times": ["a search for a fragment's poses with the learned potential PET-MAD (171 atoms): 2,394 s on 16 vCPUs (Intel Xeon).", "a search for a step's saddles with the learned potential PET-MAD (174 atoms): 2,867 s on 16 vCPUs (AMD EPYC).", "rev-vdW-DF2 search for a saddle and its ends in our DFT code, with the learned potential PET-MAD choosing the steps, 2 runs (174 atoms): 4,945 to 9,482 s each on 16 vCPUs (AMD EPYC, Intel Xeon).", "rev-vdW-DF2 relaxation of a slab in our DFT code (144 atoms): 128 s on 16 vCPUs (Intel Xeon).", "a run of our DFT code that needed more memory, 2 runs (144 to 174 atoms): 207 to 572 s each on 16 vCPUs (Intel Xeon).", "rev-vdW-DF2 single point on a slab in our DFT code, with a search for lower electronic states, 2 runs (144 to 174 atoms): 310 to 515 s each on 32 vCPUs (AMD EPYC).", "r²SCAN+rVV10 single point on a slab in our DFT code, with a search for lower electronic states, 2 runs (144 to 174 atoms): 364 to 521 s each on 16 vCPUs (Intel Xeon).", "optB88-vdW single point on a slab in our DFT code, with a search for lower electronic states, 2 runs (144 to 174 atoms): 301 to 389 s each on 16 vCPUs (Intel Xeon).", "RPBE single point on a slab in our DFT code, with a search for lower electronic states, 2 runs (144 to 174 atoms): 153 to 268 s each on 16 vCPUs (Intel Xeon).", "rev-vdW-DF2 single point on a slab in our DFT code, with a search for lower electronic states (144 atoms): 91 s on 16 vCPUs (Intel Xeon).", "searches for saddles and their ends with a learned potential, and not DFT (174 atoms): 24 s on one shared H100.", "rev-vdW-DF2 force constants of an adsorbate by finite differences in our DFT code, 5 runs (174 atoms): 1,330 to 4,816 s each on 16 vCPUs (AMD EPYC, Intel Xeon)."]}